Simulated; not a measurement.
{"formula": "BaCaPt2Sn2", "space_group": "P-3m1", "property": "band gap", "method": {"name": "HSE06, without phonons or spin–orbit coupling", "program": "dft", "known_error": "In our tests HSE06 closed several narrow gaps, of up to 0.3 eV, and an optical one of 0.75 eV. A zero can also be false where the real crystal has a lower symmetry."}, "structure": {"cell": {"a": 4.737, "c": 7.97}, "sites": [["Ba", "1a", 0, 0, 0], ["Ca", "1b", 0, 0, 0.5], ["Pt", "2d", "1/3", "2/3", 0.3153], ["Sn", "2d", "1/3", "2/3", 0.6911]], "relaxed_in": "r²SCAN", "starting_structure": "a calculated one from the Alexandria database"}, "values": {"band_gap_eV": 0.0, "band_gap_with_spin_orbit_eV": null}, "ground_state": {"method": "r²SCAN", "program": "dft", "energy_above_hull_meV_per_atom": 70, "band_gap_eV": 0.0, "band_gap_with_spin_orbit_eV": 0.0, "magnetic_order": "none"}, "notes_on_the_results": {"notes": ["HSE06 with spin–orbit coupling wasn't run, since so plain a metal would have no gap with it either."]}, "run_times": {"this_property": ["HSE06 single point with band energies (6 atoms, 144 k-points, bands at 6 k-points): 26 s on 16 vCPUs (AMD EPYC)."]}}